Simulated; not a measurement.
{"formula": "Rb2NaYF6", "space_group": "Fm-3m", "property": "band gap under pressure", "method": {"name": "r²SCAN, from cells of slightly less and more volume with the shape and atoms relaxed, at 0 K", "program": "dft", "known_error": "In our tests of r²SCAN on nine mostly stiff crystals without moments, the gap's dE/d ln V was on average 1.0 eV from the measured one and its dE/dP 7 meV per GPa, though a soft crystal's error per GPa can be many times that."}, "notes": ["The remaining notes are on the crystal's structure and ground state.", "The gap of a halide in r²SCAN is typically 25 to 35% too narrow, by our tests."], "structure": {"cell": {"a": 8.829}, "sites": [["Rb", "8c", 0.25, 0.25, 0.25], ["Na", "4a", 0, 0, 0], ["Y", "4b", 0.5, 0.5, 0.5], ["F", "24e", 0.2554, 0, 0]], "relaxed_in": "r²SCAN", "starting_structure": "a measured one from the Crystallography Open Database"}, "values": {"gap_slope_with_pressure_meV_per_GPa": 125, "gap_slope_with_log_volume_eV": -5.1, "least_direct_gap_slope_with_log_volume_eV": -5.1, "hydrostatic_bulk_modulus_GPa": 40.9}, "ground_state": {"method": "r²SCAN", "program": "dft", "energy_above_hull_meV_per_atom": 3, "band_gap_eV": 7.6, "magnetic_order": "none"}, "notes_on_the_results": {"notes": ["With 2% less and more volume (steps of 0.02 in ln V), and the shape and atoms relaxed, the pressure changes by +0.86 and −0.77 GPa, which is a bulk modulus of 40.9 GPa.", "The r²SCAN gap changes by +103 meV when squeezed and by −101 meV when stretched, so dE/d ln V is −5.10 eV and dE/dP is 124.6 meV per GPa.", "The gap stays direct, so the least direct gap has nearly the same slope."]}, "run_times": {"this_property": ["r²SCAN relaxation in a fixed cell, 3 runs (10 atoms, 6×6×6 k-mesh): from 7 s (1 step) to 10 s (3 steps) on 4 vCPUs (AMD EPYC), summing to 27 s.", "r²SCAN single point with band energies, 3 runs (10 atoms, 4×4×4 k-mesh, bands at 22 k-points): 5 to 9 s each on 4 vCPUs (AMD EPYC), summing to 19 s.", "Together these used 3.1 vCPU-minutes."]}}